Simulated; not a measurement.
{"formula": "SrBi3O4Cl3", "space_group": "I4mm", "property": "Bader charges", "method": {"name": "r²SCAN+rVV10, with Bader's analysis of the density", "program": "our DFT code", "known_error": "In our tests on over 100 crystals, our DFT code's and VASP's mean charges of an element differed by 0.01 e in the median, and by about 0.3 e at most, in perchlorates, where our DFT code's match a calculation with all the electrons."}, "notes": ["Sites are numbered by element in the order of the structure's list, and are given only where an element's atoms differ by 0.05 e or more.", "A Bader charge is not an oxidation state: in a salt it's usually smaller, and in an alloy it also counts how the atoms share the space.", "Our own script averages the atoms' charges, and gives any maximum of the density on a bond between two like atoms of a non-metal or metalloid to those atoms.", "The values leave out spin–orbit coupling.", "The remaining notes are on the crystal's structure and ground state.", "With spin–orbit coupling a gap in r²SCAN+rVV10 is usually too narrow, so it needn't be nearer the real one than the gap without."], "caution": "The crystal's structure or ground state is in some doubt; see the notes after the results.", "values": {"mean_charges_e": {"Sr": 1.61, "Bi": 1.89, "O": -1.26, "Cl": -0.75}, "charges_of_unlike_sites_e": {"Bi1": 1.91, "Bi2": 1.82, "Bi3": 1.94, "Cl1": -0.69, "Cl2": -0.8, "Cl3": -0.75}, "mean_basin_volumes_Å3": {"Sr": 16.3, "Bi": 19.5, "O": 12.9, "Cl": 26.8}}, "structure": {"cell": {"a": 3.923, "c": 26.856}, "sites": [["Sr", "2a", 0, 0, 0], ["Bi", "2a", 0, 0, 0.2617], ["Bi", "2a", 0, 0, 0.4076], ["Bi", "2a", 0, 0, 0.6693], ["O", "4b", 0, 0.5, 0.2176], ["O", "4b", 0, 0.5, 0.4438], ["Cl", "2a", 0, 0, 0.1251], ["Cl", "2a", 0, 0, 0.5485], ["Cl", "2a", 0, 0, 0.8173]], "relaxed_in": "r²SCAN+rVV10", "starting_structure": "a calculated one from the Materials Project"}, "ground_state": {"method": "r²SCAN+rVV10", "program": "our DFT code", "energy_above_hull_meV_per_atom": 23, "magnetic_order": "none"}, "notes_on_the_results": {"notes": ["The remaining notes are on the crystal's structure and ground state.", "At its size, the gap in r²SCAN+rVV10 is typically 20 to 40% too narrow, by our tests, and can be under half the real one."]}, "run_times": {"this_property": ["Our DFT code, r²SCAN+rVV10 single point with Bader charges (11 atoms, 200 k-points): 47 s on 4 vCPUs (Intel Xeon)."]}}